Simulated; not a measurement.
{"formula": "CdC6O4Cl2·3H2O", "space_group": "C2/c", "property": "effective masses", "method": {"name": "r²SCAN+rVV10 without spin–orbit coupling or phonons, as the bare bands' conductivity masses, averaged over each edge's carriers at 300 K", "program": "The DFT code and BoltzTraP2 26.3.1"}, "notes": ["A carrier's mass is the harmonic mean over directions.", "The distance to the next band is the least at one k-point, among the states within 0.1 eV of the edge.", "Coordinates of k are in the reciprocal axes of the conventional cell.", "The remaining notes are on the crystal's structure and ground state.", "The gap of an oxide of Zn, Cd, In or tetravalent Sn in r²SCAN+rVV10 is often half the real one."], "caution": "Some of these results are doubtful; see the notes after them.", "structure": {"cell": {"a": 4.727, "b": 14.462, "c": 14.026, "beta": 91.37}, "sites": [["Cd", "4e", 0, 0.1089, 0.25], ["H", "8f", 0.1015, 0.4981, 0.8552], ["H", "8f", 0.1243, 0.2004, 0.7896], ["H", "8f", 0.184, 0.0706, 0.6929], ["C", "8f", 0.0369, 0.3197, 0.4813], ["C", "8f", 0.0624, 0.2462, 0.4178], ["C", "8f", 0.2006, 0.325, 0.5655], ["O", "4e", 0, 0.8385, 0.25], ["O", "8f", 0.0995, 0.2331, 0.1533], ["O", "8f", 0.1644, 0.3837, 0.6298], ["O", "8f", 0.2155, -0.0065, 0.173], ["Cl", "8f", 0.2239, 0.4014, 0.0405]], "relaxed_in": "r²SCAN+rVV10", "starting_structure": "a calculated one from the Materials Cloud three-dimensional crystals database, as copied in the data set Massive Atomic Diversity"}, "values": {"electron_mass_mₑ": 5.1, "electron_masses_by_direction_mₑ": {"at 7° from the normal to the ab plane": 2.3, "at 7° from a": 9.9, "along b": 22}, "electron_density_of_states_mass_mₑ": 5.3, "effective_density_of_conduction_states_at_300_K_per_cm3": 3.1e+20, "conduction_bottom_at": "zone-boundary point k = (0, 1, 0)", "distance_to_the_next_conduction_band_eV": 0.0, "hole_mass_mₑ": 5.4, "hole_masses_by_direction_mₑ": {"normal to the bc plane": 2.8, "along b": 6.0, "along c": 33}, "hole_density_of_states_mass_mₑ": 8.6, "effective_density_of_valence_states_at_300_K_per_cm3": 6.4e+20, "valence_top_at": "zone-boundary point k = (0.5, 0.5, −0.5)", "distance_to_the_next_valence_band_eV": 0.0}, "ground_state": {"method": "r²SCAN+rVV10", "program": "dft", "energy_above_hull_meV_per_atom": 218, "magnetic_order": "none"}, "notes_on_the_results": {"on_the_method": {"known_error": "We have no test on bands as narrow as its electrons' and holes', whose masses depend strongly on the functional, and whose real carriers often hop as small polarons."}}, "run_times": {"this_property": ["r²SCAN+rVV10 single point with band energies, 6 runs (44 atoms, 24 k-points): from 8 s (bands at 1 k-point) to 40 s (bands at 320 k-points) on 16 vCPUs, summing to 2.7 min.", "BoltzTraP2, band interpolation and Boltzmann transport (44 atoms, 4 bands, 512 irreducible k-points): 3 s on 4 vCPUs (AMD EPYC).", "Together these used 43 vCPU-minutes."]}}